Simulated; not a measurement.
{"material": "amorphous SiO₂/largely crystalline HfO₂ with an oxide layer of 50% La and 50% Zr", "family": "dipole layers between amorphous silica and largely crystalline hafnia", "design": {"dopant": "Zr", "codopant": "La", "share": 50}, "added_cations_1e14_per_cm2": {"La": 3.63, "Zr": 3.63}, "method": "Learned potentials made this structure. NEP89 quenched the two films, and PET-MAD relaxed them, and then, with every mass set to 25 u, melted the middle of the stack at 5000 K, held it at 3200 K for 4.5 ps, cooled it to 1400 K in 9 ps and then to 100 K, and relaxed it. r²SCAN at 500 eV (PAW, Γ point, dipole correction) then relaxed it for up to 12 steps, towards 0.12 eV/Å. Atoms tagged 0 stayed where the potentials put them, and those tagged 2 moved as one body. The undoped stacks' and crystalline oxides' values were calculated beforehand in the DFT code, with the same PAW files. A threshold shift is the vacuum step of a blank, which is the same stack with a layer of HfO₂, less this stack's.", "check_against_measurements": "This method missed its check: for six elements, differences between mean shifts were 0.32 V off, where 0.25 was allowed and predicting no change gives 0.44. That supports a large change's direction, and not its size. The other quantities are unchecked. No measured shift was compared for Zr.", "limits": "There is no silicon channel, gate metal or fixed charge, and the layer was put at the interface by hand. The potentials have no explicit long-range electrostatics. PET-MAD's energies favour large dipoles more than r²SCAN's do, so it probably exaggerates differences between layers. The slab's free faces can set its gap. The melt's height is fixed by an assumed volume for each oxide, which the added thickness mostly repeats.", "note": "This is one small glass. Its step scatters from glass to glass by 0.6 to 1.2 V, depending on the layer, so only the mean of many is a prediction. A state's shares are as the DFT code divides it among the atoms, and another division would give other shares.", "zero_of_the_shifts": "The blank only adds HfO₂ to HfO₂, which should shift nothing, yet its vacuum step lies 0.26 ± 0.05 V from that of the stack with no layer, for an unknown cause. So the zero of these shifts is unsure by about that much, and those from the blank were mostly more negative than the measured ones.", "threshold_shift_of_all_cells_V": {"mean": -0.437, "standard_error": 0.067, "cells": 128, "mean_from_the_stack_with_no_layer": -0.173}, "r2SCAN": {"vacuum_step_hafnia_less_silica_eV": -2.222, "slab_gap_eV": 3.817, "highest_filled_state_shares": {"Si": 0.03, "O": 0.92, "Hf": 0.0, "Zr": 0.01, "La": 0.04}, "lowest_empty_state_shares": {"Si": 0.0, "O": 0.39, "Hf": 0.6, "Zr": 0.0, "La": 0.0}, "threshold_shift_V": 0.617, "largest_force_left_eV_per_angstrom": 0.119, "dopants": {"La": {"effective_coordination_number": 5.0, "oxygen_bond_angstrom": 2.392, "share_of_its_oxygens_on_Si": 0.31, "share_of_its_oxygens_on_Hf": 0.44}, "Zr": {"effective_coordination_number": 5.03, "oxygen_bond_angstrom": 2.068, "share_of_its_oxygens_on_Si": 0.48, "share_of_its_oxygens_on_Hf": 0.33}}, "Si_O_Si_bridges": 42, "oxygens_on_one_Si": 12, "O_O_bonds": 0}, "structure_from_the_learned_potentials": {"cell_angstrom": [10.5, 10.5, 30.0], "elements": "Si Si O O Si O O Si O Si Si Si O O O O Si Si O O O O Si O O O O O Si O Si O O O O O Si O Si O Si O O O O O O O O O Si O Si Si Si Si O Si O O O O O Si Si O O O O O O Si O Hf O Hf O O O O O O O O O Hf O Hf Hf O O O O O O Hf Hf O Hf Hf O O O O O O Hf Hf O Hf Hf Hf O O Hf O Hf O O Hf O Hf O O Hf Hf O Hf O O O O O O Hf O O O O Hf O Hf O O O Zr O O Zr O O O O O Zr La O O La Zr O La O La O O", "tags": "0110000100011010001011010101101001010110101110000001011100011110110101012221211111212112122112121111211222211121222122222222121122211122112211111111111111111111111111", "positions_angstrom": [[4.136, 7.156, 6.585], [8.178, 0.474, 11.937], [7.575, 1.602, 10.916], [8.192, 3.64, 8.904], [0.783, 10.255, 6.237], [3.46, 0.611, 9.269], [5.888, 6.121, 8.804], [4.524, 7.633, 12.334], [10.328, 5.417, 8.182], [1.398, 2.364, 6.731], [1.23, 7.497, 6.156], [8.132, 7.119, 14.742], [8.206, 9.496, 11.178], [1.045, 3.868, 6.307], [3.375, 2.51, 10.868], [9.166, 0.664, 9.102], [3.33, 0.616, 7.662], [4.938, 7.411, 9.201], [6.84, 8.089, 14.995], [4.761, 0.127, 7.123], [9.794, 5.068, 11.973], [3.686, 5.017, 10.981], [5.347, 4.935, 7.782], [2.947, 0.19, 11.972], [4.253, 4.158, 8.691], [5.4, 8.929, 12.667], [7.31, 9.97, 7.338], [1.433, 6.571, 10.092], [8.967, 8.088, 11.003], [4.71, 5.647, 6.466], [7.411, 3.119, 10.356], [0.608, 2.029, 8.112], [0.932, 1.259, 5.602], [1.131, 0.941, 10.372], [3.703, 7.352, 8.144], [5.798, 3.187, 10.251], [5.804, 9.42, 7.406], [2.122, 0.563, 17.434], [8.242, 5.512, 12.143], [8.168, 1.87, 6.957], [10.432, 1.593, 9.519], [9.794, 10.191, 6.834], [7.177, 0.504, 13.25], [1.331, 9.541, 13.973], [1.801, 5.772, 12.658], [0.265, 6.257, 5.713], [1.03, 7.616, 7.786], [5.348, 8.243, 6.338], [2.071, 10.156, 7.255], [5.714, 8.797, 8.91], [7.937, 3.423, 7.33], [9.814, 2.724, 10.531], [8.584, 0.428, 7.58], [2.724, 1.059, 10.628], [4.282, 3.695, 10.229], [2.123, 5.47, 11.079], [6.418, 3.913, 7.153], [10.377, 4.962, 6.62], [2.784, 7.264, 5.728], [4.465, 7.445, 10.728], [0.745, 5.996, 14.983], [7.53, 4.211, 11.57], [9.611, 0.756, 12.565], [0.256, 6.779, 8.951], [2.791, 9.741, 13.261], [7.904, 5.858, 13.722], [2.973, 2.084, 7.032], [9.537, 7.681, 9.522], [0.846, 8.879, 5.386], [1.33, 4.134, 10.624], [8.918, 4.305, 6.375], [0.098, 3.7, 11.551], [3.638, 0.292, 24.55], [10.258, 7.29, 23.086], [6.124, 2.04, 22.786], [8.74, 5.756, 20.468], [6.122, 5.539, 22.794], [2.388, 3.512, 20.357], [2.419, 0.444, 20.303], [7.67, 0.244, 20.383], [10.25, 7.939, 11.984], [4.567, 5.717, 18.846], [0.873, 9.038, 22.794], [7.088, 5.517, 19.259], [0.871, 5.541, 22.8], [2.007, 6.834, 17.992], [9.972, 9.36, 18.772], [2.345, 2.041, 24.178], [6.088, 7.294, 19.392], [8.887, 3.789, 24.555], [8.848, 2.045, 22.591], [5.696, 3.95, 16.745], [1.924, 2.207, 15.071], [3.6, 2.047, 22.594], [1.798, 5.935, 19.827], [10.258, 3.79, 23.083], [9.132, 8.578, 17.09], [3.441, 4.31, 15.011], [0.728, 3.996, 19.302], [8.817, 1.83, 20.448], [6.123, 9.039, 22.791], [4.522, 7.275, 20.933], [9.87, 3.924, 20.921], [3.599, 9.038, 22.598], [3.636, 3.79, 24.553], [8.845, 5.539, 22.598], [2.344, 5.539, 24.183], [3.646, 9.202, 20.449], [3.391, 7.238, 16.617], [8.701, 9.07, 20.412], [2.344, 9.038, 24.182], [3.79, 1.979, 20.451], [8.887, 0.292, 24.545], [8.885, 7.29, 24.556], [7.593, 9.038, 24.179], [9.924, 7.288, 20.898], [10.261, 0.29, 23.078], [6.446, 3.789, 24.604], [3.595, 5.539, 22.596], [7.595, 2.041, 24.175], [3.635, 7.289, 24.551], [5.011, 0.29, 23.08], [6.448, 0.292, 24.604], [1.195, 3.788, 24.61], [3.547, 5.337, 20.531], [7.593, 5.538, 24.181], [10.171, 0.206, 20.935], [0.939, 0.218, 18.973], [1.198, 0.291, 24.604], [1.195, 7.292, 24.614], [6.445, 7.29, 24.607], [7.362, 7.447, 20.898], [4.824, 0.288, 20.985], [5.514, 0.328, 16.055], [5.007, 3.79, 23.079], [8.847, 9.036, 22.596], [4.457, 2.354, 18.618], [7.533, 2.851, 19.355], [0.873, 2.042, 22.791], [5.008, 7.288, 23.08], [2.95, 8.155, 12.787], [10.088, 5.333, 16.581], [4.922, 3.777, 20.883], [7.671, 8.314, 18.505], [10.205, 3.679, 15.558], [5.958, 3.842, 18.69], [4.918, 8.914, 18.923], [10.5, 2.072, 19.051], [0.818, 7.506, 13.53], [9.314, 10.27, 16.249], [1.444, 4.811, 17.509], [9.469, 7.99, 14.549], [9.677, 5.21, 18.678], [8.366, 6.469, 16.246], [1.512, 4.092, 14.413], [10.388, 1.074, 14.64], [3.837, 10.134, 14.419], [0.629, 3.04, 12.907], [4.985, 5.847, 15.422], [6.01, 9.9, 14.311], [0.297, 7.362, 17.188], [3.92, 2.297, 16.187], [2.255, 8.661, 18.987], [3.766, 9.538, 16.922], [4.876, 6.397, 13.264], [7.912, 6.887, 11.367]]}, "structure_after_r2SCAN": {"cell_angstrom": [10.5, 10.5, 30.0], "elements": "Si Si O O Si O O Si O Si Si Si O O O O Si Si O O O O Si O O O O O Si O Si O O O O O Si O Si O Si O O O O O O O O O Si O Si Si Si Si O Si O O O O O Si Si O O O O O O Si O Hf O Hf O O O O O O O O O Hf O Hf Hf O O O O O O Hf Hf O Hf Hf O O O O O O Hf Hf O Hf Hf Hf O O Hf O Hf O O Hf O Hf O O Hf Hf O Hf O O O O O O Hf O O O O Hf O Hf O O O Zr O O Zr O O O O O Zr La O O La Zr O La O La O O", "tags": "0110000100011010001011010101101001010110101110000001011100011110110101012221211111212112122112121111211222211121222122222222121122211122112211111111111111111111111111", "positions_angstrom": [[4.136, 7.156, 6.585], [8.305, 0.529, 11.918], [7.641, 1.645, 10.926], [8.192, 3.64, 8.904], [0.783, 10.255, 6.237], [3.46, 0.611, 9.269], [5.888, 6.121, 8.804], [4.673, 7.631, 12.305], [10.328, 5.417, 8.182], [1.398, 2.364, 6.731], [1.23, 7.497, 6.156], [8.34, 7.053, 14.777], [8.328, 9.534, 11.206], [1.045, 3.868, 6.307], [3.378, 2.516, 10.868], [9.166, 0.664, 9.102], [3.33, 0.616, 7.662], [4.938, 7.411, 9.201], [7.031, 8.01, 15.002], [4.761, 0.127, 7.123], [9.876, 5.032, 12.002], [3.746, 5.022, 10.964], [5.347, 4.935, 7.782], [3.036, 0.185, 11.963], [4.253, 4.158, 8.691], [5.602, 8.902, 12.593], [7.31, 9.97, 7.338], [1.472, 6.617, 10.059], [9.08, 8.12, 11.05], [4.71, 5.647, 6.466], [7.429, 3.15, 10.354], [0.608, 2.029, 8.112], [0.932, 1.259, 5.602], [1.151, 0.911, 10.369], [3.703, 7.352, 8.144], [5.815, 3.174, 10.27], [5.804, 9.42, 7.406], [2.609, 0.556, 17.352], [8.337, 5.506, 12.172], [8.168, 1.87, 6.957], [10.453, 1.576, 9.516], [9.794, 10.191, 6.834], [7.328, 0.561, 13.243], [1.511, 9.56, 13.989], [1.917, 5.814, 12.58], [0.265, 6.257, 5.713], [1.03, 7.616, 7.786], [5.348, 8.243, 6.338], [2.071, 10.156, 7.255], [5.714, 8.797, 8.91], [7.937, 3.423, 7.33], [9.886, 2.744, 10.511], [8.584, 0.428, 7.58], [2.742, 1.053, 10.631], [4.303, 3.684, 10.222], [2.192, 5.507, 11.001], [6.418, 3.913, 7.153], [10.377, 4.962, 6.62], [2.784, 7.264, 5.728], [4.444, 7.458, 10.716], [1.034, 5.99, 14.917], [7.561, 4.268, 11.545], [9.736, 0.845, 12.519], [0.256, 6.779, 8.951], [2.965, 9.764, 13.278], [8.037, 5.789, 13.777], [2.973, 2.084, 7.032], [9.554, 7.679, 9.55], [0.846, 8.879, 5.386], [1.377, 4.194, 10.527], [8.918, 4.305, 6.375], [0.21, 3.705, 11.508], [4.204, 0.222, 24.412], [10.824, 7.22, 22.948], [6.69, 1.97, 22.648], [9.268, 5.688, 20.356], [6.687, 5.47, 22.655], [2.943, 3.429, 20.176], [2.986, 0.388, 20.194], [8.228, 0.184, 20.3], [10.401, 7.998, 11.983], [5.111, 5.614, 18.708], [1.438, 8.968, 22.656], [7.609, 5.426, 19.172], [1.436, 5.471, 22.661], [2.384, 6.8, 17.892], [10.462, 9.352, 18.611], [2.911, 1.971, 24.04], [6.624, 7.201, 19.275], [9.452, 3.719, 24.417], [9.413, 1.976, 22.452], [6.163, 3.9, 16.575], [2.219, 2.216, 14.948], [4.166, 1.977, 22.456], [2.332, 5.848, 19.708], [10.823, 3.72, 22.945], [9.543, 8.588, 16.954], [3.742, 4.298, 14.886], [1.263, 3.928, 19.168], [9.359, 1.777, 20.295], [6.688, 8.969, 22.653], [5.073, 7.192, 20.804], [10.43, 3.853, 20.799], [4.164, 8.968, 22.459], [4.202, 3.72, 24.414], [9.41, 5.469, 22.46], [2.91, 5.469, 24.045], [4.184, 9.137, 20.328], [3.769, 7.194, 16.542], [9.234, 9.004, 20.271], [2.909, 8.968, 24.043], [4.36, 1.91, 20.308], [9.452, 0.223, 24.407], [9.451, 7.22, 24.418], [8.159, 8.968, 24.041], [10.47, 7.225, 20.755], [10.827, 0.22, 22.94], [7.011, 3.719, 24.466], [4.161, 5.469, 22.458], [8.161, 1.971, 24.037], [4.201, 7.219, 24.413], [5.576, 0.221, 22.942], [7.013, 0.222, 24.466], [1.761, 3.718, 24.472], [4.094, 5.253, 20.381], [8.158, 5.469, 24.043], [10.737, 0.136, 20.803], [1.469, 0.142, 18.906], [1.764, 0.221, 24.466], [1.761, 7.222, 24.476], [7.01, 7.22, 24.469], [7.897, 7.383, 20.778], [5.379, 0.208, 20.847], [5.845, 0.322, 15.956], [5.573, 3.72, 22.941], [9.413, 8.966, 22.458], [4.981, 2.292, 18.47], [8.066, 2.78, 19.217], [1.439, 1.972, 22.653], [5.573, 7.218, 22.942], [3.137, 8.165, 12.842], [10.427, 5.308, 16.514], [5.472, 3.701, 20.759], [8.164, 8.275, 18.411], [10.515, 3.663, 15.49], [6.482, 3.763, 18.503], [5.417, 8.819, 18.803], [11.03, 2.011, 18.928], [1.013, 7.526, 13.495], [9.607, 10.293, 16.146], [1.864, 4.778, 17.365], [9.666, 7.942, 14.566], [10.174, 5.145, 18.597], [8.66, 6.397, 16.254], [1.81, 4.102, 14.304], [10.598, 1.173, 14.577], [4.073, 10.164, 14.38], [0.859, 3.059, 12.822], [5.342, 5.782, 15.305], [6.244, 9.842, 14.233], [0.677, 7.328, 17.095], [4.243, 2.264, 16.028], [2.713, 8.634, 18.899], [4.202, 9.48, 16.871], [5.085, 6.372, 13.167], [8.04, 6.934, 11.49]]}, "run_times": ["melt and quench of 2 cells with the learned potential PET-MAD, 64 runs (166 atoms): 2,901 to 5,282 s each on 4 vCPUs (AMD EPYC, Intel Xeon).", "r²SCAN relaxation, 128 runs (166 atoms): 140 to 1,942 s each on 16 vCPUs (AMD EPYC, Intel Xeon).", "HSE06 single point, 4 runs (166 atoms): 425 to 568 s each on 16 vCPUs (AMD EPYC)."]}